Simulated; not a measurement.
{"formula": "SrCrN2", "space_group": "Cmce", "property": "orbital make-up of the electronic states", "method": {"name": "r²SCAN, with Löwdin's projections of the states", "program": "our DFT code", "known_error": "In our tests on 61 crystals, our DFT code and VASP agreed within 0.05 eV on a centre and 1 point on a share nine times in ten, but another choice of orbitals often changes a share by 10 to 60% of itself, and typically moves a centre by 0.1 eV, or by 0.3 for an early metal's d and 0.7 for a metal's p."}, "notes": ["Our DFT code projects the states on free atoms' orbitals, made orthogonal by Löwdin's method, and our own script averages over energy, so counts and shares are approximate.", "A shell's centre is the mean energy of the middle 80% of its filled states, over all its element's atoms, and its marks are the means around their 10% and 90% points. Its count includes its share of the bonds, so a formally empty shell has one too.", "What a shell has below the lowest energy that is counted, as in the 2s bands of N, O and F, is left out, so its count can be short.", "Energies are from the Fermi level, and states are counted down to −12 eV. A shell may have gaps between its marks, so its centre is a mean and needn't be a level. Weight in a distant band can pull a mark far out, and the centre too.", "Densities of states are of both spins, and are converged to about 5%, except beside narrow peaks and in dips. Those at the Fermi level are averaged over about 0.1 eV, so beside a steep edge they take in its tail.", "The rest of the states lies in shells that aren't named, such as most elements' outer s, or in no orbital, as between the atoms. Most metals' empty p shells aren't projected on, so their neighbours' counts and shares take in part of that weight.", "The empty d shell of Sr is projected on for the shares, and not for the counts.", "The d shell of Sr is wide enough to take in part of the neighbours' states, so its weight at the Fermi level can be too high.", "The remaining notes are on the crystal's structure and ground state.", "r²SCAN can give a metal moments that are too large, or that the real one lacks, and can choose the wrong order."], "caution": "The crystal's structure or ground state is in some doubt; see the notes after the results.", "structure": {"cell": {"a": 5.626, "b": 11.215, "c": 7.399}, "sites": [["Sr", "8f", 0, 0.1694, 0.0712], ["Cr", "8f", 0, 0.058, 0.6409], ["N", "8e", 0.25, 0.3763, 0.25], ["N", "8f", 0, 0.1072, 0.402]], "relaxed_in": "r²SCAN", "starting_structure": "a guess, made by putting other elements into a structure that a learned potential had relaxed, and scaling its cell"}, "values": {"filled_shells": {"Cr 3d": {"electrons_per_atom": 4.4, "centre_eV": -3.76, "lower_mark_eV": -5.9, "upper_mark_eV": -0.6}, "N 2p": {"electrons_per_atom": 4.3, "centre_eV": -4.39, "lower_mark_eV": -5.8, "upper_mark_eV": -2.4}}, "states_at_the_fermi_level_per_eV_per_atom": 0.14, "mean_states_per_eV_per_atom_in_ranges_from_the_fermi_level": {"−1.5 to 0 eV": 0.33, "−0.3 to 0 eV": 0.12, "0 to 0.3 eV": 0.28, "0 to 1.5 eV": 0.48}, "shares_at_the_fermi_level_percent": {"Cr 3d": 63, "N 2p": 22, "Sr 4d": 9, "the rest": 6}, "states_at_the_fermi_level_per_eV_per_atom_of_its_element": {"Sr 4d": 0.05, "Cr 3d": 0.37, "N 2p": 0.064}}, "ground_state": {"method": "r²SCAN", "program": "our DFT code", "energy_above_hull_meV_per_atom": 92, "magnetic_order": "antiferromagnetic"}, "notes_on_the_results": {"notes": ["Within 1.5 eV of the Fermi level the density of states, per eV and atom and averaged over about 0.1 eV, is highest (0.82) at +1.10 eV. Unaveraged, it is under 0.002, as in a gap or a very light band, from about −1.91 to −1.46 eV.", "The remaining notes are on the crystal's structure and ground state.", "Another structure of this formula, one from the Materials Project in space group P2_1/c, lies 9 meV per atom below the crystal.", "The ground state's bands, in r²SCAN, touch or overlap only slightly, and that functional can close a real gap."]}, "run_times": {"this_property": ["Our DFT code, r²SCAN single point with density of states, 2 runs (32 atoms, 140 k-points, 648-point k-mesh for the density of states, spin-polarised): 4.5 to 4.8 min each on 16 vCPUs (AMD EPYC).", "Of these, the runs added for the analysis of the shells (methods run: r²SCAN) used 77 vCPU-minutes.", "Of these, the runs added for the analysis of the Fermi level (methods run: r²SCAN) used 72 vCPU-minutes.", "A calculation may also rest on runs that weren't added for it."]}}